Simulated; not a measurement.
{"formula": "AlF3", "space_group": "P4/mbm", "property": "electric field gradients and quadrupole couplings", "method": {"name": "r²SCAN", "program": "dft", "known_error": "In our tests on 74 crystals, 83 quadrupole couplings of various elements lay typically 10% from the measured ones, and within 25% four times in five, though small ones can be far off."}, "notes": ["The gradients are for atoms at rest. Vzz is the tensor's principal value of largest size. A coupling is the size of eQVzz/h, for the isotope's tabulated quadrupole moment Q (Stone, IAEA, INDC(NDS)-0833, 2021). A site's number counts its element's sites in the structure's order.", "The remaining notes are on the crystal's structure and ground state.", "The gap of a halide in r²SCAN is typically 25 to 35% too narrow, by our tests."], "caution": "Some of these results are doubtful; see the notes after them.", "values": {"sites": {"Al1": {"Vzz_1e21_V_per_m2": -0.47, "asymmetry": 0.44, "Vzz_axis": "at right angles to c", "isotope": "27Al", "quadrupole_coupling_size_MHz": 1.66, "highest_NQR_line_MHz": 0.482}, "Al2": {"Vzz_1e21_V_per_m2": -0.41, "asymmetry": 0.92, "Vzz_axis": "at right angles to c (towards a neighbouring F)", "isotope": "27Al", "quadrupole_coupling_size_MHz": 1.46, "highest_NQR_line_MHz": 0.39}, "F1": {"Vzz_1e21_V_per_m2": 12.5, "asymmetry": 0.04}, "F2": {"Vzz_1e21_V_per_m2": 11.9, "asymmetry": 0.2}, "F3": {"Vzz_1e21_V_per_m2": 12.8, "asymmetry": 0.03}, "F4": {"Vzz_1e21_V_per_m2": 11.5, "asymmetry": 0.11}, "F5": {"Vzz_1e21_V_per_m2": 12.9, "asymmetry": 0.01}}}, "structure": {"cell": {"a": 11.488, "c": 3.597}, "sites": [["Al", "2c", 0, 0.5, 0.5], ["Al", "8j", 0.0759, 0.208, 0.5], ["F", "2d", 0, 0.5, 0], ["F", "4h", 0.2845, 0.7845, 0.5], ["F", "8i", 0.0773, 0.2085, 0], ["F", "8j", 0.0002, 0.3446, 0.5], ["F", "8j", 0.0671, 0.8588, 0.5]], "relaxed_in": "r²SCAN", "starting_structure": "a calculated one from the Materials Project"}, "ground_state": {"method": "r²SCAN", "program": "dft", "energy_above_hull_meV_per_atom": 15, "magnetic_order": "none"}, "notes_on_the_results": {"notes": ["By Löwdin's projections, Al1's p orbital along the axis of Vzz holds 0.35 electrons, and the two across it 0.34 each on average; Al2's p orbital along the axis of Vzz holds 0.35 electrons, and the two across it 0.34 each on average. These counts move charge from anions to cations, so they compare only between sites with like neighbours, and to about 0.03 electron. In our tests an imbalance of under 0.2 electron followed the gradient poorly.", "Where the asymmetry is near 1, Vzz's sign and axis say little.", "The remaining notes are on the crystal's structure and ground state.", "The crystal lies 15 meV per atom above another structure of this formula, a measured one (COD 1000467) in space group R-3c."]}, "run_times": {"this_property": ["r²SCAN single point with electric field gradients (40 atoms, 108 k-points): 8 s on 16 vCPUs (AMD EPYC).", "r²SCAN single point (40 atoms, 108 k-points): 13 s on 16 vCPUs (AMD EPYC).", "Together these used 5.6 vCPU-minutes."]}}